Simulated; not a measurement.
{"formula": "MgCo2B2", "space_group": "Fddd", "property": "plasma frequency and Fermi velocity", "method": {"name": "r²SCAN", "program": "The DFT code and BoltzTraP2 26.3.1", "known_error": "In our tests on 28 metals, its plasma frequencies missed the measured ones by 13% in the median and were mostly too high, most of all in the magnets Fe and FeSn, at 1.7 and 2.6 times the measured."}, "notes": ["BoltzTraP2 interpolated the bands from 5952 irreducible k-points. The sums over the Fermi surface are at 300 K, without spin–orbit coupling. The plasma frequency is Drude's, unscreened. All electrons are taken to have one mean free path λ, which isn't calculated. Correlations that make electrons heavier are left out.", "The remaining notes are on the crystal's structure and ground state.", "r²SCAN puts the magnetic metals Cr, Fe and Co too low in energy beside many of their compounds, so one that has been made can seem unstable, most of all where that element is among its competing phases."], "caution": "The crystal's structure or ground state is in some doubt; see the notes after the results.", "values": {"plasma_frequency_eV": 1.63, "rms_fermi_velocity_1e5_m_per_s": 3.68, "resistivity_times_mean_free_path_1e-16_ohm_m2": 72.6, "lowest_plasma_frequency_eV": 0.9, "highest_plasma_frequency_eV": 2.13, "resistivity_times_mean_free_path_along_best_axis_1e-16_ohm_m2": 45.1, "resistivity_times_mean_free_path_along_worst_axis_1e-16_ohm_m2": 172}, "structure": {"origin_choice": 2, "cell": {"a": 5.097, "b": 8.277, "c": 10.219}, "sites": [["Mg", "8a", 0.125, 0.125, 0.125], ["Co", "16g", 0.125, 0.125, 0.5034], ["B", "16f", 0.125, 0.4404, 0.125]], "relaxed_in": "r²SCAN", "starting_structure": "a guess, made by putting other elements into a structure that a learned potential had relaxed, and scaling its cell"}, "ground_state": {"method": "r²SCAN", "program": "dft", "energy_above_hull_meV_per_atom": 83, "magnetic_order": "none"}, "notes_on_the_results": {"notes": ["The plasma frequency is 2.13 eV along b, 1.61 along c and 0.90 along a, with a root mean square of 1.63. On their own k-mesh, these sums have 0.081 states per eV and atom at the Fermi level.", "The resistivity times λ is 45.1 × 10⁻¹⁶ Ω m² along b, 75.1 along c and 172 along a, with a harmonic mean of 72.6.", "The remaining notes are on the crystal's structure and ground state.", "Another structure of this formula, one from OQMD in space group I4/mmm, lies 69 meV per atom below the crystal."]}, "run_times": {"this_property": ["r²SCAN single point with band energies (10 atoms, 384 k-points, bands at 135 k-points): 24 s on 4 vCPUs (Intel Xeon).", "r²SCAN single point with band energies, 12 runs (10 atoms, 384 k-points): from 6 s (bands at 320 k-points) to 34 s (bands at 1,095 k-points) on 16 vCPUs, summing to 2.4 min.", "BoltzTraP2, band interpolation and Boltzmann transport, 4 runs (10 atoms, 4 bands): from 3 s (135 irreducible k-points) to 31 s (2,189 irreducible k-points) on 4 vCPUs (Intel Xeon), summing to 42 s.", "BoltzTraP2, band interpolation and Boltzmann transport (10 atoms, 4 bands, 5,952 irreducible k-points): 1.8 min on 32 vCPUs (AMD EPYC).", "Together these used 1.7 vCPU-hours."]}}